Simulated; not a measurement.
{"formula": "TiTcIrSn", "space_group": "F-43m", "property": "relaxed structure and formation energy", "method": {"name": "r²SCAN", "program": "our DFT code", "known_error": "On alloys and other crystals with few anions or none in our tests, it missed measured formation enthalpies by 0.05 eV per atom and volumes by 1.5% on average. Its competing phases and elements may have used any of our builds. Put on one zero, their energies agreed within 0.13 meV per atom in nine of ten, but about one magnetic run in fifty ended in another state."}, "notes": ["A learned potential took the relaxation's first steps, and DFT finished it. No distortion of lower symmetry was looked for, except any that an order of spins or orbitals brings, so the crystal may be unstable against one.", "The values with spin–orbit coupling rest on a further run, with no atom moved. All the others leave it out. In our tests on six compounds, our DFT code and VASP differed by 0.01 eV per atom on average in the coupling's effect on the formation energy.", "The hull is built from a list of measured and predicted phases of these elements, in the same method. Most of those were relaxed by a learned potential and then loosely by DFT, which in a few left the potential's cell as it was.", "In our tests the cohesive energies of 22 transition metals missed by 0.4 eV per atom on average, and a compound carries its elements' errors in proportion.", "The density takes Tc's mass number as 98.", "Our list of phases has no other structure of this formula, so none was compared.", "Technetium has no stable isotope, so this crystal is radioactive.", "In an intermetallic compound, boride, carbide or silicide of a transition metal, the gap in r²SCAN can be too wide as well as too narrow."], "caution": "Some of these results are doubtful; see the notes after them.", "values": {"formation_energy_eV_per_atom": -0.589, "energy_above_hull_meV_per_atom": 0, "cohesive_energy_eV_per_atom": 5.92, "band_gap_eV": 0.16, "gap_is_direct": false, "least_direct_gap_eV": 0.43, "density_g_per_cm3": 12.12, "volume_Å3_per_atom": 15.65, "magnetic_order": "none", "formation_energy_with_spin_orbit_eV_per_atom": -0.577, "band_gap_with_spin_orbit_eV": 0.17, "least_direct_gap_with_spin_orbit_eV": 0.47, "dimensions_of_bonding": 3, "is_polar": false, "nearest_neighbours_Å": {"Tc–Sn": 2.73, "Ti–Ir": 2.73, "Ti–Tc": 2.73}, "neighbours": {"Ti": "4 Tc at 2.73 Å, 4 Ir at 2.73 Å and 6 Sn at 3.15 Å", "Tc": "4 Ti at 2.73 Å, 4 Sn at 2.73 Å and 6 Ir at 3.15 Å", "Ir": "4 Ti at 2.73 Å, 4 Sn at 2.73 Å and 6 Tc at 3.15 Å", "Sn": "4 Tc at 2.73 Å, 4 Ir at 2.73 Å and 6 Ti at 3.15 Å"}, "lowest_mixture_of_other_formulas": [{"formula": "Ti2TcIr", "space_group": "Fm-3m", "share_of_atoms": 0.5, "formation_energy_eV_per_atom": -0.937, "structure_is_from": "the Materials Project"}, {"formula": "TcIr2Sn7", "space_group": "Fmm2", "share_of_atoms": 0.227, "formation_energy_eV_per_atom": -0.198, "structure_is_by_analogy": true}, {"formula": "IrSn2", "space_group": "Fm-3m", "share_of_atoms": 0.136, "formation_energy_eV_per_atom": -0.298, "structure_is_from": "the Materials Project"}, {"formula": "Tc3Ir", "space_group": "P6_3/mmc", "share_of_atoms": 0.136, "formation_energy_eV_per_atom": -0.246, "structure_is_from": "the Materials Project"}], "energy_above_that_mixture_meV_per_atom": -1}, "structure": {"cell": {"a": 6.303}, "sites": [["Ti", "4a", 0, 0, 0], ["Tc", "4c", 0.25, 0.25, 0.25], ["Ir", "4d", 0.75, 0.75, 0.75], ["Sn", "4b", 0.5, 0.5, 0.5]], "relaxed_in": "r²SCAN", "before_relaxation": {"source": "a calculated one from the Alexandria database", "space_group": "F-43m", "cell": {"a": 6.342}, "sites": [["Ti", "4a", 0, 0, 0], ["Tc", "4c", 0.25, 0.25, 0.25], ["Ir", "4d", 0.75, 0.75, 0.75], ["Sn", "4b", 0.5, 0.5, 0.5]]}}, "notes_on_the_results": {"notes": ["With a gap as narrow as this crystal's, r²SCAN can put the wrong valley lowest, as it does in Ge.", "The formation energy is relative to ω-Ti (lower in r²SCAN than its usual form), hcp Tc, fcc Ir and grey Sn.", "No moments survive from a start with parallel spins.", "The band gap is indirect, from Γ to X. The least direct gap lies at Γ.", "Spin–orbit coupling changes the gap by at most a third, and on average narrows the direct gaps by under a third of the least one, so the bands are taken not to be inverted by it."]}, "run_times": {"relaxation_and_ground_state": ["The learned potential PET-MAD, first guess at the structure, which DFT may not use (4 atoms): 11 s on 4 vCPUs (Intel Xeon).", "Our DFT code, r²SCAN single point, 6 runs (4 atoms): from 5 s (6×6×6 k-mesh) to 10 s (9×9×9 k-mesh) on 4 vCPUs (Intel Xeon), summing to 39 s.", "Our DFT code, r²SCAN relaxation (4 atoms, 7×7×7 k-mesh, 4 steps): 14 s on 4 vCPUs (Intel Xeon).", "Our DFT code, r²SCAN single point with band energies, 2 runs (4 atoms, 7×7×7 k-mesh): 6 s (bands at 5 k-points) and 8 s (bands at 73 k-points) on 4 vCPUs (Intel Xeon).", "Our DFT code, r²SCAN+SOC single point with band energies, 2 runs (4 atoms, 6×6×6 k-mesh): 10 s (bands at 7 k-points) and 12 s (with a search for the band edges over many further k-points) on 4 vCPUs (Intel Xeon).", "Together these used 6.7 vCPU-minutes."]}}